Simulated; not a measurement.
{"title": "Selective deposition: binding and first reactions of acetone on bare Mo(110)", "notation": "A star marks what is bound to the surface.", "series": [{"series": "Selective deposition: acetone on each surface", "what_changes": "the surface"}, {"series": "Selective deposition: each inhibitor on bare Mo(110)", "what_changes": "the inhibitor"}], "method": {"slab": "The slab was cut from the bulk crystal, with 4 atomic layers. The lowest 2 are held at the bulk's places. For this record DFT relaxed all but the 32 held atoms of the slab's 64 (Mo₆₄), in a periodic cell of 10.89 by 10.89 Å at 109° (1.12 nm²) that is 25 Å high.", "dft": "Plane-wave PAW DFT, with a cutoff of 540 eV (around which the plane waves fade out), a 3×3 mesh of k-points centred on Γ, Gaussian smearing of 0.2 eV and a dipole correction. Each gas is one molecule in a box, at the same cutoff. Structures were converged on r²SCAN+rVV10's own forces, to 0.03 eV/Å unless a doubt says otherwise, by our optimiser, in which a learned potential only chooses the next point. Each energy is then a single point with a search for lower electronic states, magnetic ones included. The values in optB88-vdW, rev-vdW-DF2 and RPBE are such single points on r²SCAN+rVV10's structures, and not those methods' own minima or saddles. RPBE has no dispersion term, so can put a state that dispersion binds, as it does a large adsorbed molecule, far too high.", "search_for_poses": "Poses of the whole molecule were proposed by the learned potential PET-MAD-S 1.6.0 and another learned potential, from 240 starts and by brief heating. DFT relaxed 6 of the lowest. The bound state is the lowest that stayed whole, of those and of the reactions' own starts, and a lower one may exist.", "search_for_reactions": "The sorts of reaction were chosen by rule, from the molecule's groups and the face's sites. Each was searched with the potential PET-MAD (PET-MAD-S 1.6, learned from r²SCAN without spin), with D3(BJ) added, from many docked starts at a few sites of each kind and from the lowest poses, by climbing from half-made bonds and by driving them. DFT followed the likeliest paths of the likeliest sorts, going by their tops and by how firmly their products are held. A product is its own path's, and a lower one may lie at another site. A saddle has a negative curvature in DFT, and was followed down on both sides. No barrier was searched for between the gas, the bound state and a path's own start. A lower path, or another reaction altogether, may exist.", "warnings": "The optimiser's points go through the program's interface for dynamics, which can warn of a trajectory's energy whenever the search jumps to an unrelated structure. A real change of electronic state at a given structure shows against its single point, and is then listed as a doubt.", "states": "All of these are r²SCAN+rVV10's, unless a key names another method. An atom's number is its place in the cell, and a bonded neighbour is any atom within about 1.3 times the sum of the covalent radii, which at a saddle can be a mere contact. Energies count from the surface before the step, with any arriving gas far away. An imaginary wavenumber is from DFT's curvature along a direction that the optimiser's model gave, so its size is a lower limit. Where a molecule has no bound empty level, its LUMO is a state of its box. A d band's centre is taken from 10 eV below the Fermi level to 5 eV above. The dipole is the whole cell's, and is positive where its positive end is on top. Lists of vibrations hold the other atoms still, and so can give a smaller imaginary one. Positions are those of the molecule and the atoms that hold it, with the vacuum along +z."}, "known_errors": ["This method's transition states missed our check against measurements: r²SCAN+rVV10 put 18 of 19, mostly of small molecules on silicon and metals, lower against the gas than experiments do, and was off by 0.38 eV on average (76% of their mean size, or 3.7 decades in a rate at 250 °C), and rev-vdW-DF2 by 0.30 eV (59%). A second check judged r²SCAN+rVV10's mean errors by pass marks that we fixed beforehand. Its measurements are mostly of small molecules, and its desorptions mostly of weakly bound ones, near 200 K. The 55 free-energy barriers to desorption from metals were 22% off, mostly too high, which passes, but is no better than guessing one value for all (rev-vdW-DF2 was 30% off, mostly too low, and misses). Without Au and Ag r²SCAN+rVV10's error is 32%, which would miss. The 31 on bare oxides and graphite were 18% off, which passes (rev-vdW-DF2 was 29% off, and misses). The 20 prefactors of desorption were 1.5 decades off, mostly too high, which only just passes, but is no better than guessing one value for all. The 16 free-energy barriers to a first reaction on metals were 26% off, mostly too low, which misses (rev-vdW-DF2 was 26% off, mostly too low, and misses). The 14 free-energy barriers to a layer's decomposition on metals were 51% off, mostly too high, which misses, and is no better than guessing one value for all (rev-vdW-DF2 was 50% off, and misses). The worst was four times too high, in a perfect layer that left its fragments no free site, and 3 more layers gave no value. The 10 chances that a precursor reacts at a collision were 4.2 decades off, too high in 8, which misses, and is no better than guessing one value for all (rev-vdW-DF2 was 4.0 decades off, too high in 8, and misses). About half of those references are our estimates from the dose that saturates a face, whereas the calculation is for its best site. The 12 chances that H₂ or CH₄ reacts at a collision with a metal were 1.6 decades off, too high in 12, which passes (rev-vdW-DF2 was 1.0 decades off, too high in 10, and passes). The 43 full layers' densities were 27% off, which misses. On metals the outcome was right for 42 of 43 molecules that react on heating, and 18 of 27 that leave whole, which misses. Another 5 of its slowest cases hadn't ended. No rate was checked for a precursor of Mo, Ru or Hf, on a native oxide, or for any precursor on a layer.", "In r²SCAN+rVV10, 39 bound states moved by 0.02 eV on average (1% of the binding), and by 0.2 eV at most. The tops of 34 fastest reactions moved by 0.11 eV (11% of the barrier): four were lower by 0.1 to 0.5 eV, and three were higher, the worst by 0.8 and 1.2 eV. Once a slower reaction's top fell by 0.5 eV, which made it the fastest. Both searches share their potentials and their rules for sites, so they can miss the same path.", "Outside the rates, energies are electronic ones, extrapolated to no smearing, with no zero-point, thermal or entropy terms and no spin–orbit coupling. They hold for this slab and coverage, and the slab's size wasn't varied for this case.", "The face is one ideal slab, without steps, defects or impurities other than any that its description names, and it carries one such molecule in each cell.", "These are calculated steps on ideal slabs, and no forecast of whether or where a film grows, even where the methods agree. A rule that we built on such steps called 22 of 50 published cases of selective deposition rightly (44%), where always saying “no selectivity” gets 25."], "doubts": ["Some of these results are doubtful; see the notes after them."], "binding": {"value": {"quantity": "adsorption energy, which is negative where it binds. With its sign turned it's the barrier to desorption, if none lies in the way of adsorption", "eV": {"r²SCAN+rVV10": -2.15, "optB88-vdW": -1.93, "rev-vdW-DF2": -1.91, "RPBE": -0.68}, "agreement": "The slab's 3 methods with dispersion agree on the sign, and span 0.24 eV, or 11% of r²SCAN+rVV10's value. RPBE, without dispersion, has the same sign as r²SCAN+rVV10."}, "relaxed_poses_above_the_lowest_in_r²SCAN+rVV10_eV": "0.00, 0.00, 0.17, 0.18, 0.35, 0.68. These are the relaxations' own energies, before any search for a lower magnetic state.", "held_by": "1 bond between its C and the face's Mo and 3 bonds between its O and the face's Mo", "shortest_distances_Å": {"its C to the face's Mo": 2.17, "its O to the face's Mo": 2.14}, "its_most_stretched_bond": "C–O, by 21%", "states": {"the surface alone": {"bonded_neighbours_Å": {"Mo49": "10 Mo at 2.65 to 3.15", "Mo54": "10 Mo at 2.65 to 3.14"}, "bader_charges_e": {"Mo49": -0.07, "Mo54": -0.07}, "work_function_eV": 4.74, "d_band_centres_from_the_fermi_level_eV": {"Mo49": -0.34, "Mo54": -0.34}, "dipole_e_Å": 0.08}, "the free molecule": {"bonded_neighbours_Å": {"C66": "O68 1.21, C65 1.51, C67 1.51", "O68": "C66 1.21"}, "bader_charges_e": {"C66": 1.07, "O68": -1.19}, "homo_lumo_gap_eV": {"r²SCAN+rVV10": 4.62}}, "the bound molecule": {"bonded_neighbours_Å": {"Mo49": "C66 2.17, O68 2.24, 10 Mo at 2.71 to 3.16", "Mo54": "O68 2.14, 10 Mo at 2.66 to 3.16", "C66": "O68 1.46, C67 1.50, C65 1.51, Mo49 2.17", "O68": "C66 1.46, Mo54 2.14, Mo50 2.14, Mo49 2.24"}, "bader_charges_e": {"Mo49": 0.34, "Mo54": 0.21, "C66": 0.17, "O68": -1.15, "sum over the atoms from the gas": -0.93}, "work_function_eV": 4.16, "dipole_e_Å": 0.42}}, "vibrations": {"method": "r²SCAN+rVV10, harmonic, with imaginary wavenumbers written as negative", "moving_atoms": "C3H6O", "zero_point_energy_less_the_reactants_eV": 0.0, "wavenumbers_per_cm": [3110, 3097, 3037, 2977, 2962, 2780, 1484, 1461, 1454, 1406, 1379, 1361, 1186, 1158, 1066, 982, 929, 911, 697, 505, 492, 440, 297, 276, 245, 218, 186, 150, 120, 70]}, "positions_Å": "Mo49 3.63 5.11 12.70; Mo50 2.64 7.76 12.63; Mo54 5.47 7.68 12.63; C65 2.86 5.66 15.75; C66 4.00 5.65 14.77; C67 5.32 5.40 15.43; O68 4.04 6.89 14.01; H69 2.72 4.65 16.16; H70 3.06 6.34 16.59; H71 1.92 5.96 15.28; H72 5.52 6.15 16.22; H73 6.21 5.49 14.76; H74 5.35 4.41 15.87"}, "reactions": [{"sort": "scission of one of its C–H bonds", "equation": "acetone → C₃H₅O* + H*, by C–H scission", "reacting_bonds": {"where_the_path's_search_began": "at a C bonded to one C and three H, with the molecule's H brought to a Mo atom bonded to ten Mo, and its C to a Mo atom bonded to ten Mo", "bonds_to_break": ["C65–H71"], "pairs_that_the_search_drew_together": ["H71–Mo61", "C65–Mo49"]}, "outcome": "One saddle was found on the path. The product has a lower form, which a learned potential found and DFT relaxed, and the way to it wasn't calculated. The reaction energy is that form's.", "values": [{"quantity": "barrier, from the bound molecule to the highest saddle", "eV": {"r²SCAN+rVV10": 0.41, "optB88-vdW": 0.52, "rev-vdW-DF2": 0.42, "RPBE": 0.53}, "agreement": "The slab's 3 methods with dispersion span 0.11 eV, or 27% of r²SCAN+rVV10's value."}, {"quantity": "energy of the highest saddle, from the reactants apart", "eV": {"r²SCAN+rVV10": -1.74, "optB88-vdW": -1.42, "rev-vdW-DF2": -1.49, "RPBE": -0.14}, "agreement": "The slab's 3 methods with dispersion agree on the sign, and span 0.32 eV, or 18% of r²SCAN+rVV10's value. RPBE, without dispersion, has the same sign as r²SCAN+rVV10."}, {"quantity": "reaction energy with all the products on the surface, from the reactants apart", "eV": {"r²SCAN+rVV10": -2.79, "optB88-vdW": -2.4, "rev-vdW-DF2": -2.46, "RPBE": -1.11}, "agreement": "The slab's 3 methods with dispersion agree on the sign, and span 0.39 eV, or 14% of r²SCAN+rVV10's value. RPBE, without dispersion, has the same sign as r²SCAN+rVV10."}], "states": [{"state": "the path's start", "is": "a minimum", "energy_eV": -1.98, "lengths_Å": {"C65–H71": 1.14, "H71–Mo61": 2.67, "C65–Mo49": 2.5}, "bonded_neighbours_Å": {"Mo49": "H71 2.05, C66 2.30, C65 2.50, 10 Mo at 2.62 to 3.33", "Mo61": "10 Mo at 2.62 to 3.20", "C65": "H69 1.09, H70 1.09, H71 1.14, C66 1.52, Mo49 2.50", "H71": "C65 1.14, Mo49 2.05"}, "bader_charges_e": {"Mo49": 0.22, "Mo61": -0.06, "C65": -0.07, "H71": -0.05, "sum over the atoms from the gas": -1.0}, "work_function_eV": 4.1, "dipole_e_Å": 0.46, "other_bonds_since_the_reactants": "Mo49–C66, Mo49–H71, Mo50–O68, Mo53–C66 and Mo54–O68 formed"}, {"state": "the saddle", "is": "a saddle", "energy_eV": -1.74, "lengths_Å": {"C65–H71": 1.51, "H71–Mo61": 2.15, "C65–Mo49": 2.37}, "imaginary_wavenumber_per_cm": 950, "bonded_neighbours_Å": {"Mo49": "H71 1.84, C66 2.25, C65 2.37, 10 Mo at 2.60 to 3.32", "Mo61": "H71 2.15, 10 Mo at 2.62 to 3.21", "C65": "H69 1.09, H70 1.09, C66 1.44, Mo49 2.37", "H71": "Mo49 1.84, Mo61 2.15"}, "bader_charges_e": {"Mo49": 0.29, "Mo61": 0.02, "C65": -0.15, "H71": -0.22, "sum over the atoms from the gas": -1.09}, "work_function_eV": 4.08, "dipole_e_Å": 0.47, "other_bonds_since_the_reactants": "Mo49–C66, Mo50–O68 and Mo54–O68 formed"}, {"state": "the path's end", "is": "a minimum", "energy_eV": -2.23, "lengths_Å": {"C65–H71": 2.38, "H71–Mo61": 1.93, "C65–Mo49": 2.25}, "bonded_neighbours_Å": {"Mo49": "H71 1.98, C65 2.25, C66 2.60, 10 Mo at 2.67 to 3.21", "Mo61": "H71 1.93, 10 Mo at 2.62 to 3.21", "C65": "H69 1.09, H70 1.09, C66 1.42, Mo49 2.25", "H71": "Mo64 1.92, Mo61 1.93, Mo49 1.98"}, "bader_charges_e": {"Mo49": 0.37, "Mo61": 0.12, "C65": -0.23, "H71": -0.47, "sum over the atoms from the gas": -1.35}, "work_function_eV": 4.23, "dipole_e_Å": 0.38, "other_bonds_since_the_reactants": "Mo49–C66, Mo49–H71, Mo50–O68, Mo54–C66, Mo54–O68 and Mo64–H71 formed"}, {"state": "the settled product", "bonded_neighbours_Å": {"Mo49": "C66 2.16, C65 2.31, O68 2.41, 10 Mo at 2.62 to 3.24", "Mo61": "C65 2.45, 10 Mo at 2.65 to 3.18", "C65": "H69 1.09, H70 1.12, C66 1.45, Mo49 2.31, Mo61 2.45", "H71": "Mo60 1.94, Mo64 2.02, Mo59 2.03"}, "bader_charges_e": {"Mo49": 0.34, "Mo61": 0.15, "C65": -0.36, "H71": -0.5}, "work_function_eV": 4.18, "dipole_e_Å": 0.41}], "vibrations_at_its_top": {"method": "r²SCAN+rVV10, harmonic, with imaginary wavenumbers written as negative", "moving_atoms": "C3H6O", "zero_point_energy_less_the_reactants_eV": -0.13, "wavenumbers_per_cm": [3167, 3120, 3066, 3003, 2805, 1575, 1498, 1430, 1411, 1389, 1275, 1178, 1072, 1052, 1015, 964, 899, 777, 592, 569, 515, 449, 324, 307, 214, 208, 160, 120, 86, -954]}, "positions_Å": {"the saddle": "Mo49 3.63 4.98 12.73; Mo50 2.73 7.77 12.65; Mo54 5.48 7.73 12.61; Mo61 0.86 5.16 12.57; C65 3.14 5.30 15.02; C66 4.36 5.97 14.62; C67 5.61 5.72 15.42; O68 4.16 7.31 14.23; H69 3.27 4.44 15.67; H70 2.31 5.94 15.30; H71 2.36 4.54 13.98; H72 5.66 6.43 16.25; H73 6.55 5.89 14.85; H74 5.62 4.70 15.81", "the settled product": "Mo49 3.62 5.00 12.67; Mo50 2.66 7.81 12.60; Mo54 5.46 7.66 12.65; Mo59 -0.01 -0.03 12.62; Mo60 -0.91 2.59 12.60; Mo61 0.92 5.19 12.66; Mo64 1.84 2.52 12.57; C65 2.39 5.18 14.62; C66 3.74 5.72 14.71; C67 4.70 5.46 15.82; O68 3.90 6.96 14.06; H69 2.25 4.30 15.25; H70 1.58 5.93 14.73; H71 0.39 1.65 13.68; H72 4.66 4.41 16.11; H73 4.45 6.08 16.69; H74 5.72 5.69 15.51"}}], "rates": {"about": "Rates are by transition-state theory, from each named method's energies on r²SCAN+rVV10's structures, with a value for each temperature. The spread is the range of the methods' logarithms. rev-vdW-DF2 and optB88-vdW are close kin, so their agreement shows little. Gases are ideal, with their translation, rigid rotation, symmetry number and spin. Calculated vibrations are r²SCAN+rVV10's harmonic ones, of the whole molecule and of the surface's light atoms that it engages. A small imaginary one counts as real, and any under 50 cm⁻¹ is raised to that. Every site is taken to cover 0.2 nm², to match the calculated one, to ignore its neighbours and to trap each molecule that strikes it while it's empty. Desorption follows from that by detailed balance. “At once” marks a constant over kT/h, about 10¹³ s⁻¹, where this theory fails and no spread is given. A reaction's rate is how fast an unreacted site is converted for good, if that were its only reaction. A product can fall back until its by-product leaves, or until a further step uses it up, which is assumed to take a second. Only the time that a site spends unreacted is counted, so a rate can exceed that step's. An H atom that splits off an arriving molecule on a metal is assumed not to return. The rate includes the wait for a molecule, so it can't exceed the collisions, and methods that all reach that limit may still differ on the barrier. Tunnelling, other conformers and a weakly bound molecule's free gliding are left out, so the spread isn't the whole error. These are single steps on an ideal face, and not rates of growth.", "celsius": [150, 250, 350, 450], "gas_pressure_Pa": 10, "log10_collisions_with_a_site_per_second": [4.5, 4.5, 4.4, 4.4], "the_whole_molecule": {"vibrations": "calculated", "entropy_of_adsorption_J_per_mol_K_at_250_C_and_1_bar": -199, "desorption": {"log10_prefactor_per_second_at_250_C": 18.7, "arrhenius_activation_energy_eV_at_250_C": {"r²SCAN+rVV10": 2.11, "rev-vdW-DF2": 1.87, "optB88-vdW": 1.89}, "log10_rate_constant_per_second": {"r²SCAN+rVV10": [-6.5, -1.7, 1.6, 3.9], "rev-vdW-DF2": [-3.7, 0.6, 3.5, 5.6], "optB88-vdW": [-3.9, 0.4, 3.3, 5.4], "spread": [2.8, 2.3, 1.9, 1.7]}}, "log10_share_of_sites_taken_if_it_did_not_react": {"r²SCAN+rVV10": [0.0, 0.0, 0.0, -0.1], "rev-vdW-DF2": [0.0, 0.0, 0.0, -1.2], "optB88-vdW": [0.0, 0.0, 0.0, -1.0], "spread": [0.0, 0.0, 0.0, 1.1]}}, "reactions": [{"equation": "acetone → C₃H₅O* + H*, by C–H scission", "vibrations": "calculated", "over_its_transition_state_from_the_bound_molecule": {"log10_prefactor_per_second_at_250_C": 12.8, "arrhenius_activation_energy_eV_at_250_C": {"r²SCAN+rVV10": 0.3, "rev-vdW-DF2": 0.31, "optB88-vdW": 0.4}, "log10_rate_constant_per_second": {"r²SCAN+rVV10": [9.2, 9.9, 10.4, 10.7], "rev-vdW-DF2": [9.2, 9.8, 10.3, 10.7], "optB88-vdW": [8.0, 8.9, 9.5, 10.0], "spread": [1.2, 1.0, 0.9, 0.7]}}, "log10_reverse_rate_constant_per_second": {"r²SCAN+rVV10": [0.4, 2.9, 4.5, 5.7], "rev-vdW-DF2": [1.3, 3.6, 5.2, 6.3], "optB88-vdW": [1.2, 3.5, 5.1, 6.2], "spread": [0.9, 0.7, 0.7, 0.6]}, "log10_chance_that_a_colliding_molecule_reacts_before_it_leaves": {"r²SCAN+rVV10": [0.0, 0.0, 0.0, 0.0], "rev-vdW-DF2": [0.0, 0.0, 0.0, 0.0], "optB88-vdW": [0.0, 0.0, 0.0, 0.0], "spread": [0.0, 0.0, 0.0, 0.0]}, "log10_rate_per_site_per_second": {"r²SCAN+rVV10": [4.5, 4.5, 4.4, 4.4], "rev-vdW-DF2": [4.5, 4.5, 4.4, 4.4], "optB88-vdW": [4.5, 4.5, 4.4, 4.4], "spread": [0.0, 0.0, 0.0, 0.0]}}]}, "notes_on_the_results": {"doubts": ["The bound molecule has a bond far longer than in the gas (C–O, by 21%), so it's only loosely called whole."]}, "run_times": ["placing of the adsorbate's starts, by geometry alone: 3 s on 4 vCPUs (AMD EPYC).", "relaxations with a learned potential, and not DFT, 2 runs (74 atoms): 3 to 29 s each on one shared H100.", "anneals by molecular dynamics, and relaxations with a learned potential, and not DFT, 2 runs (74 atoms): 36 to 62 s each on one shared H100.", "search for poses with the learned potential PET-MAD-S 1.6.0 and D3 (74 atoms): 1,002 s on 16 vCPUs (AMD EPYC).", "r²SCAN+rVV10 relaxation, with the learned potential PET-MAD choosing the steps, 8 runs (64 to 74 atoms): 103 to 479 s each on 16 vCPUs (AMD EPYC, Intel Xeon).", "r²SCAN+rVV10 single point, with a search for lower electronic states, 6 runs (64 to 74 atoms): 540 to 1,951 s each on 16 vCPUs (AMD EPYC, Intel Xeon).", "r²SCAN+rVV10 relaxation of a molecule in the DFT code, with the learned potential PET-MAD choosing the steps (10 atoms): 32 s on 8 vCPUs (AMD EPYC).", "r²SCAN+rVV10 single point of a molecule in the DFT code, with a search for lower electronic states (10 atoms): 22 s on 8 vCPUs (AMD EPYC).", "search for the step's paths with the learned potential PET-MAD and D3(BJ) (74 atoms): 2,232 s on 16 vCPUs (AMD EPYC).", "r²SCAN+rVV10 search for saddles and their ends in the DFT code, with the learned potential PET-MAD choosing the steps (74 atoms): 2,172 s on 32 vCPUs (AMD EPYC).", "rev-vdW-DF2 single point, with a search for lower electronic states, 3 runs (64 to 74 atoms): 249 to 1,247 s each on 16 vCPUs (AMD EPYC, Intel Xeon).", "optB88-vdW single point, with a search for lower electronic states, 3 runs (64 to 74 atoms): 317 to 412 s each on 16 vCPUs (AMD EPYC, Intel Xeon).", "RPBE single point, with a search for lower electronic states, 3 runs (64 to 74 atoms): 319 to 1,262 s each on 16 vCPUs (AMD EPYC, Intel Xeon).", "rev-vdW-DF2 single point of a molecule in the DFT code, with a search for lower electronic states (10 atoms): 21 s on 8 vCPUs (AMD EPYC).", "optB88-vdW single point of a molecule in the DFT code, with a search for lower electronic states (10 atoms): 19 s on 8 vCPUs (AMD EPYC).", "RPBE single point of a molecule in the DFT code, with a search for lower electronic states (10 atoms): 9 s on 8 vCPUs (AMD EPYC).", "rev-vdW-DF2 single points on 3 structures in the DFT code, with a search for lower electronic states (74 atoms): 793 s on 16 vCPUs (AMD EPYC).", "optB88-vdW single points on 3 structures in the DFT code, with a search for lower electronic states (74 atoms): 1,004 s on 16 vCPUs (AMD EPYC).", "RPBE single points on 3 structures in the DFT code, with a search for lower electronic states (74 atoms): 3,288 s on 16 vCPUs (Intel Xeon).", "r²SCAN+rVV10 force constants by finite differences in the DFT code, 3 runs (74 atoms): 4,296 to 5,920 s each on 16 vCPUs (AMD EPYC, Intel Xeon).", "r²SCAN+rVV10 force constants by finite differences in the DFT code (10 atoms): 197 s on 8 vCPUs (AMD EPYC)."]}